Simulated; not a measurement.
{"title": "The residual resistivity of Al8Mo3 (space group C2/m) with a long-range order of 0.01", "composition, at.%": {"Al": 72.7, "Mo": 27.3}, "the perfect crystal": "Al8Mo3 (space group C2/m), C2/m (12)", "series": ["The residual resistivity of Al8Mo3 (space group C2/m) as it loses its order", "The residual resistivity of aluminides with a long-range order of about 0"], "method": "The Kubo–Greenwood formula, summed by our own script on the levels and velocities of plane-wave PAW DFT in VASP 6.6.1, in r²SCAN, PBEsol and LDA, all on structures that PBEsol relaxed at 400 eV on 2×2×2 k-points. Each method has one self-consistent run on each cell, on 8 other inequivalent k-points, at 400 eV, with a Gaussian smearing of 0.1 eV and the PBE PAW datasets Al and Mo. The runs have no spin, and no moments were tried. A periodic cell conducts perfectly by itself, so each one's conductivity, as a mean over directions, was summed with an added scattering rate η of 0.1 to 0.5 eV (a Lorentzian's half width), and fitted to 1/(ρ + aη) + cη. The result is the cells' mean ρ, and the extrapolation is our own. The atoms are at rest, so it leaves out phonons, as well as grain boundaries, surfaces, spin–orbit coupling and localisation beyond the cell.", "structures found by": "Three supercells of different shapes each had 144 Al and 54 Mo sites. In each, 39 random atoms of each element swapped places. The long-range order is 1 less the shares of each element's sites that hold the other, so that 0 is random. Each cell was shaken and relaxed on the learned potential PET-MAD, and PBEsol then relaxed its atoms and its cell. The disorder is frozen in, and wasn't annealed. We didn't calculate whether the crystal would hold so much, or would hold it in this form, so a real film may instead have other defects, clusters or a second phase.", "our tests": "We compared about 680 of our results with about 3 defects for each 100 sites, in PBEsol, with the dilute limit by another method and program, which they needn't match exactly. In hosts with ample carriers, about 530 defects with no spin gave a median of 0.99 times that limit, with four fifths between 0.78 and 1.22 times, and all between 0.3 and 2.5. Another 70 weak scatterers, whose limit is under 5 µΩ·cm, gave 0.8 to 2.3 times, and 34 that were run with spin 0.2 to 1.9. In semimetals and other hosts with few carriers, 46 gave 0.1 to 3.3 times. That leaves out the cases that we call unresolved and ten whose guests lay in another place, and no larger amount was compared. The functionals share these errors, so their spread is no bound on them.", "lab check": "This method narrowly passed its lab check on crystals. r²SCAN (or PBEsol, for three with moments) was off by a factor of 1.32 on average, where our limit for passing is 1.35, against the measured residual resistivities of 21 crystals with 2 to 26% of vacancies or solutes. It gave 0.6 to 1.3 times the measured value, but 3.5 times for one nitride whose perfect crystal is unstable. It put in the right order all ten pairs that differ only in amount, and whose measured values differ by over 20%. None had interstitials or exchanged atoms, and none was of NiAl, TiN, Ru, Mo, Rh or Ir.", "doubts": ["Some of these results are doubtful; see the notes after them."], "results": {"r²SCAN": {"the residual resistivity, in µΩ·cm": 148, "the same from each cell alone, µΩ·cm": [146, 157, 142], "the same from η of 0.2 to 0.6 eV, µΩ·cm": 148, "states at the Fermi level, per eV and atom": 0.49, "the perfect crystal's states there": 0.04, "energy over the perfect crystal, eV per atom": 0.275}, "PBEsol": {"the residual resistivity, in µΩ·cm": 143, "the same from each cell alone, µΩ·cm": [141, 150, 137], "the same from η of 0.2 to 0.6 eV, µΩ·cm": 142, "states at the Fermi level, per eV and atom": 0.53, "the perfect crystal's states there": 0.046, "energy over the perfect crystal, eV per atom": 0.239}, "LDA": {"the residual resistivity, in µΩ·cm": 142, "the same from each cell alone, µΩ·cm": [141, 149, 136], "the same from η of 0.2 to 0.6 eV, µΩ·cm": 141, "states at the Fermi level, per eV and atom": 0.54, "the perfect crystal's states there": 0.046, "energy over the perfect crystal, eV per atom": 0.246}}, "the methods' range, as % of their mean": 4, "each element's rough share of the states at the Fermi level within the atoms' spheres, in r²SCAN, %": {"Al": 15, "Mo": 85}, "the relaxed cells, in PBEsol": {"density, g/cm³": 4.95, "the perfect crystal's density, g/cm³": 5.13, "swelling over the perfect crystal with as many sites, % by volume (unsure by 0.5 points or more)": 3.6, "the largest principal strain of any cell against the perfect crystal, at equal volumes, % (unsure by up to 2 points)": 7.6, "rms move of the atoms from their sites, Å": 0.19, "shortest and typical distance from an atom of the first element to the nearest of the second, Å": {"Mo–Mo": [2.5, 2.67], "Mo–Al": [2.58, 2.68], "Al–Al": [2.61, 2.7]}}, "the first cell": {"vectors, Å": [[-2.206, -9.824, -9.646], [-13.203, 5.921, 0.505], [2.171, 11.822, -9.845]], "atoms, Å": [["Al", -12.86, 4.11, -10.29], ["Al", -10.23, 3.96, -11.17], ["Al", -10.08, 13.82, -6.82], ["Al", -7.68, 3.94, -12.19], ["Al", -11.2, 3.94, -13.81], ["Al", -11.11, 13.73, -9.34], ["Al", -6.02, 3.93, -15.63], ["Al", -4.61, 9.8, -8.53], ["Al", -7.33, 9.75, -7.78], ["Al", -8.51, -0.07, -14.67], ["Al", -10.97, 9.68, -9.38], ["Al", -13.68, 0.01, -12.71], ["Al", -8.44, 1.96, -10.38], ["Al", -0.5, 11.81, -8.9], ["Al", -7.7, 1.93, -16.41], ["Al", -3.36, 1.96, -12.38], ["Al", -6.74, 1.93, -13.77], ["Al", -6.54, 11.92, -9.35], ["Al", -9.47, 1.99, -12.99], ["Al", -1.62, 1.97, -15.96], ["Al", -10.7, 5.83, -0.38], ["Al", -4.76, 5.85, -8.7], ["Al", -7.38, 5.93, -7.65], ["Al", -7.63, -3.98, -12.0], ["Al", -6.34, 5.82, -5.03], ["Al", -10.97, 6.03, -9.41], ["Al", -3.8, 5.72, -6.05], ["Al", -8.49, -1.96, -10.37], ["Al", -0.42, 7.77, -8.89], ["Al", -2.97, 7.82, -7.84], ["Al", -5.83, -2.02, -11.25], ["Al", -5.44, 7.85, -6.75], ["Al", -3.09, -2.0, -12.38], ["Al", -6.77, -2.02, -13.77], ["Al", -1.97, 7.7, -5.23], ["Al", -6.57, 7.78, -9.53], ["Al", 0.61, 7.77, -6.23], ["Al", -4.08, 0.07, -10.47], ["Al", -11.48, 5.96, -18.1], ["Al", -1.31, 9.88, -7.2], ["Al", -12.09, 6.03, -12.1], ["Al", -13.09, 5.96, -14.66], ["Al", -10.41, 5.97, -15.57], ["Al", -8.46, 13.88, -10.18], ["Al", -4.84, 2.04, -8.68], ["Al", -7.94, 2.02, -1.31], ["Al", -10.0, 2.12, -6.62], ["Al", -5.41, 1.99, -2.41], ["Al", -9.03, 2.07, -3.99], ["Al", -6.54, 2.09, -5.16], ["Al", -11.11, 2.09, -9.47], ["Al", -11.64, 2.14, -3.0], ["Al", -3.76, 1.97, -6.06], ["Al", -0.5, 3.95, -8.94], ["Al", -3.54, 3.81, -1.61], ["Al", -5.65, 3.88, -6.94], ["Al", -4.55, 3.83, -4.2], ["Al", -1.97, 3.8, -5.26], ["Al", -6.69, 3.99, -9.52], ["Al", -7.25, 4.01, -3.14], ["Al", -12.47, 9.78, -5.74], ["Al", -8.42, 6.0, -10.4], ["Al", -4.71, -5.84, -8.7], ["Al", -5.26, 5.98, -17.47], ["Al", -7.85, 5.92, -16.49], ["Al", -3.25, 5.94, -12.34], ["Al", -6.85, 5.9, -13.89], ["Al", -4.21, 5.93, -14.86], ["Al", -8.74, 5.88, -19.02], ["Al", -9.46, 5.96, -13.05], ["Al", -1.63, 5.98, -15.89], ["Al", -3.98, -4.01, -10.49], ["Al", -9.17, 11.82, -8.49], ["Al", -11.7, 11.6, -7.57], ["Al", -1.41, -4.01, -11.55], ["Al", -1.18, 5.75, -7.08], ["Al", -10.76, 11.7, -4.93], ["Al", -2.71, 5.76, -3.44], ["Al", -8.13, 11.68, -5.97], ["Al", -8.46, 9.72, -10.36], ["Al", -4.88, -1.96, -8.74], ["Al", -7.46, -2.01, -7.63], ["Al", -5.83, 9.85, -11.13], ["Al", -10.14, -1.88, -6.73], ["Al", -3.31, 9.81, -12.26], ["Al", -6.81, 9.87, -13.84], ["Al", -11.08, -1.87, -9.29], ["Al", -9.46, 9.86, -12.98], ["Al", -3.9, -1.88, -6.1], ["Al", -3.97, 11.78, -10.37], ["Al", -0.44, 0.04, -8.96], ["Al", -3.08, 0.02, -7.82], ["Al", -3.58, 0.07, -1.57], ["Al", -5.75, 0.06, -6.9], ["Al", -4.71, 0.09, -4.34], ["Al", -6.69, 0.07, -9.55], ["Al", -7.26, 0.04, -3.21], ["Al", -12.53, 5.98, -5.65], ["Al", -11.76, 7.86, -7.52], ["Al", -14.54, -1.85, -10.9], ["Al", -1.21, 1.95, -7.0], ["Al", -11.93, -1.89, -11.86], ["Al", -10.71, 7.89, -4.86], ["Al", -2.26, 1.96, -9.65], ["Al", -8.18, 7.86, -5.85], ["Al", -4.01, 3.97, -10.48], ["Al", -13.55, -1.86, -8.29], ["Al", -0.74, 4.07, -17.72], ["Al", -1.42, 4.01, -11.58], ["Al", -3.4, 3.95, -16.73], ["Al", -12.09, 9.78, -12.14], ["Al", -2.45, 3.89, -14.11], ["Al", -6.57, -7.82, -9.45], ["Al", -10.53, 9.88, -15.57], ["Al", -13.61, 2.12, -8.24], ["Al", -2.92, -3.78, -7.91], ["Al", -1.52, 7.9, -11.69], ["Al", -5.63, -3.85, -6.91], ["Al", 1.11, 8.07, -12.54], ["Al", -2.01, -3.52, -5.19], ["Al", -4.97, 7.91, -12.98], ["Al", 0.33, 9.91, -10.77], ["Al", -9.25, 3.96, -8.49], ["Al", -11.83, 4.07, -7.51], ["Al", -9.88, 4.0, -2.12], ["Al", -10.76, 4.1, -4.86], ["Al", -2.23, -1.83, -9.71], ["Al", -12.89, 7.89, -10.26], ["Al", -9.23, -3.91, -8.46], ["Al", -12.28, 7.9, -16.4], ["Al", -7.6, 7.84, -12.13], ["Al", -8.63, 7.97, -14.82], ["Al", 2.04, 11.77, -9.78], ["Al", -6.01, 7.95, -15.59], ["Al", 0.33, 5.89, -10.76], ["Al", -9.29, 0.13, -8.53], ["Al", -11.87, 0.26, -7.43], ["Al", -10.25, 11.79, -11.15], ["Al", -14.39, 0.11, -6.45], ["Al", -7.65, 11.88, -12.01], ["Al", -11.31, 11.94, -13.78], ["Al", -10.9, 0.11, -4.88], ["Al", -0.67, 6.03, -13.47], ["Al", -8.25, 0.04, -5.88], ["Mo", -6.89, 3.97, -18.2], ["Mo", -9.64, 3.99, -17.18], ["Mo", -8.64, 3.95, -14.8], ["Mo", -13.73, 3.97, -12.83], ["Mo", -12.83, 0.13, -9.99], ["Mo", -10.21, 0.07, -11.12], ["Mo", -9.87, 9.76, -6.8], ["Mo", -7.72, -0.03, -12.1], ["Mo", -11.07, -0.01, -13.74], ["Mo", -5.84, -0.07, -15.4], ["Mo", -5.24, 2.07, -17.48], ["Mo", -5.88, 2.06, -11.18], ["Mo", -4.24, 2.01, -15.02], ["Mo", -10.34, -3.93, -10.92], ["Mo", -9.97, 5.96, -6.8], ["Mo", -8.92, 5.94, -4.02], ["Mo", -11.47, 6.0, -2.99], ["Mo", -7.19, 7.7, -3.31], ["Mo", 1.22, 9.75, -8.17], ["Mo", -1.55, 0.09, -11.57], ["Mo", -2.57, 0.02, -14.32], ["Mo", -2.15, 9.72, -9.79], ["Mo", -4.91, -0.14, -12.99], ["Mo", -7.46, 2.02, -7.82], ["Mo", -8.32, -5.86, -10.26], ["Mo", -3.03, 3.92, -7.89], ["Mo", -1.03, 3.74, -2.64], ["Mo", -5.84, 5.77, -11.34], ["Mo", -12.08, 2.14, -12.02], ["Mo", -0.19, 5.67, -4.46], ["Mo", -2.23, 6.05, -9.76], ["Mo", -6.45, -1.88, -5.0], ["Mo", -0.96, 0.2, -2.51], ["Mo", -1.98, -0.13, -5.32], ["Mo", -3.95, -7.87, -10.36], ["Mo", -9.11, 7.8, -8.47], ["Mo", -0.11, 2.02, -4.43], ["Mo", -2.89, 1.8, -3.48], ["Mo", 0.1, 3.99, -15.12], ["Mo", -5.06, 3.98, -13.12], ["Mo", -4.03, 7.83, -10.42], ["Mo", -2.51, 7.97, -14.28], ["Mo", -6.65, -3.99, -9.44], ["Mo", -12.64, 2.25, -5.55], ["Mo", -12.5, 3.91, -1.06], ["Mo", -1.18, -1.79, -7.13], ["Mo", -13.31, 4.23, -3.74], ["Mo", -3.0, -1.73, -3.4], ["Mo", -8.24, 4.1, -5.83], ["Mo", -9.62, 7.9, -17.39], ["Mo", -10.29, 7.9, -11.3], ["Mo", -11.16, 7.89, -13.92], ["Mo", -0.77, 1.91, -13.32], ["Mo", -2.06, -5.76, -9.59]]}, "notes_on_the_results": {"doubts": ["A cell changed its shape by 8%, which a film's surroundings might not allow. So it may no longer have the named structure."]}, "run_times": ["relaxations with the learned potential PET-MAD, and not DFT, 4 runs (198 atoms): 48 to 184 s each on 4 vCPUs (AMD EPYC).", "PBEsol relaxation, in VASP, 4 runs (198 atoms): 949 to 2,619 s each on 32 vCPUs (AMD EPYC, Intel Xeon).", "r²SCAN single point with optical matrix elements, in VASP, 6 runs (198 atoms): 1,220 to 2,826 s each on 32 vCPUs (AMD EPYC).", "PBEsol single point with optical matrix elements, in VASP, 6 runs (198 atoms): 520 to 942 s each on 32 vCPUs (AMD EPYC, Intel Xeon).", "LDA single point with optical matrix elements, in VASP, 6 runs (198 atoms): 703 to 1,278 s each on 32 vCPUs (AMD EPYC, Intel Xeon)."]}